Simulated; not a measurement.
{"formula": "Ba2NbWO6", "space_group": "Fm-3m", "property": "effective masses", "method": {"name": "r²SCAN+U without spin–orbit coupling or phonons, as the bare bands' conductivity masses, averaged over each edge's carriers at 300 K", "program": "The DFT code and BoltzTraP2 26.3.1", "known_error": "We have no test on magnets, whose masses depend strongly on the functional and the U."}, "notes": ["The distance to the next band is the least at one k-point, among the states within 0.1 eV of the edge.", "The masses are averaged over magnetic domains.", "Spin–orbit coupling on its heavy atoms can change the masses markedly.", "The moments are held in their order, which a real crystal may have lost at 300 K. Another order, even of nearly the same energy, can halve or double a heavy mass.", "These masses can depend strongly on the U, and with the same U two codes differed by a quarter in one of our tests. Real carriers in such a crystal may hop as small polarons, which are left out.", "The remaining notes are on the crystal's structure and ground state.", "The gap in r²SCAN+U may be too narrow, but a U on Mo or W can also open a gap in a crystal that is really a metal.", "The magnetic orders were compared without spin–orbit coupling, which is strong on W, and can change which is lowest.", "r²SCAN+U can choose the wrong magnetic order, or give one to a crystal that really has none."], "caution": "The crystal's structure or ground state is in some doubt; see the notes after the results.", "structure": {"cell": {"a": 8.22}, "sites": [["Ba", "8c", 0.25, 0.25, 0.25], ["Nb", "4a", 0, 0, 0], ["W", "4b", 0.5, 0.5, 0.5], ["O", "24e", 0.2435, 0, 0]], "relaxed_in": "r²SCAN+U (U = 3 eV on W)", "starting_structure": "a calculated one from the Alexandria database"}, "values": {"electron_mass_mₑ": 0.7, "electron_density_of_states_mass_mₑ": 1.6, "effective_density_of_conduction_states_at_300_K_per_cm3": 5.1e+19, "distance_to_the_next_conduction_band_of_its_spin_eV": 0.71, "hole_mass_mₑ": 1.4, "hole_density_of_states_mass_mₑ": 3.0, "effective_density_of_valence_states_at_300_K_per_cm3": 1.3e+20, "distance_to_the_next_valence_band_of_its_spin_eV": 0.45}, "ground_state": {"method": "r²SCAN+U", "program": "dft", "energy_above_hull_meV_per_atom": 30, "magnetic_order": "antiferromagnetic"}, "notes_on_the_results": {"notes": ["The magnetic cell is twice as large as the crystal's primitive cell. That folds the bands, so the next band can be the same one, brought from another wavevector.", "The remaining notes are on the crystal's structure and ground state.", "The lowest calculated mixture of competing phases rests on the fitted energy of W, with which that metal's compounds are usually off by 0.1 eV for each of its atoms, and seldom by over 0.3. Alloys and other metal-rich compounds of W are left out in r²SCAN+U, and one of them might lower the mixture."]}, "run_times": {"this_property": ["r²SCAN+U single point with band energies, 5 runs (20 atoms, 150 k-points, spin-polarised): from 18 s (bands at 30 k-points) to 67 s (bands at 320 k-points) on 16 vCPUs, summing to 3.1 min.", "BoltzTraP2, band interpolation and Boltzmann transport (20 atoms, 8 bands, 430 irreducible k-points): 4 s on 4 vCPUs (AMD EPYC).", "Together these used 50 vCPU-minutes."]}}